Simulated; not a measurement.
{"formula": "Sr2Zn2O2SeS", "space_group": "P3m1", "property": "infrared spectrum", "method": {"name": "r²SCAN, from the harmonic vibrations at Γ and the Born charges", "program": "dft", "known_error": "In our tests of r²SCAN on 200 measured infrared and Raman lines of 41 crystals, half of the frequencies were within 1.6% and nine in ten within 7%, soft ones worst, but no intensity was compared with a measurement."}, "notes": ["By symmetry, the optical modes are 7A1 + 7E, seen in both Raman and infrared spectra.", "Only a few kinds of bond are examined in naming a mode's motion, so it may also stretch others.", "The lines are at their harmonic, transverse frequencies. Stability away from Γ wasn't calculated. Intensities are areas, averaged over directions and for a mole of the formula as it's written. A relative one has the largest as 100. Brackets give the direction of the field that is absorbed. Only the main shares of the kinetic energy are given.", "The remaining notes are on the crystal's structure and ground state.", "The gap in r²SCAN is typically 20 to 30% too narrow, by our tests."], "caution": "Some of these results are doubtful; see the notes after them.", "structure": {"cell": {"a": 3.968, "c": 11.684}, "sites": [["Sr", "1a", 0, 0, 0], ["Sr", "1b", "1/3", "2/3", 0.4887], ["Zn", "1c", "2/3", "1/3", 0.2643], ["Zn", "1c", "2/3", "1/3", 0.7754], ["O", "1c", "2/3", "1/3", 0.4257], ["O", "1c", "2/3", "1/3", 0.9369], ["Se", "1a", 0, 0, 0.6931], ["S", "1b", "1/3", "2/3", 0.1945]], "relaxed_in": "r²SCAN", "starting_structure": "a calculated one from the Open Quantum Materials Database"}, "values": {"infrared_active_lines": 14, "strongest_line_cm-1": 338, "its_intensity_km_per_mol": 995, "total_intensity_km_per_mol": 3447, "highest_polar_longitudinal_frequency_cm-1": 611, "lines": [{"frequency_cm-1": 59, "symmetry": "E (⊥ c)", "relative_intensity": 0, "raman_active": true, "kinetic_energy": "Zn 38%, Sr 34%, Se 15%"}, {"frequency_cm-1": 77, "symmetry": "E (⊥ c)", "relative_intensity": 0, "raman_active": true, "kinetic_energy": "Sr 58%, Zn 19%"}, {"frequency_cm-1": 96, "symmetry": "E (⊥ c)", "relative_intensity": 0, "raman_active": true, "kinetic_energy": "Sr 45%, Zn 40%"}, {"frequency_cm-1": 104, "symmetry": "A1 (∥ c)", "relative_intensity": 0, "raman_active": true, "kinetic_energy": "Zn 43%, Sr 31%"}, {"frequency_cm-1": 131, "symmetry": "A1 (∥ c)", "relative_intensity": 8, "raman_active": true, "kinetic_energy": "Sr 58%, Se 42%"}, {"frequency_cm-1": 153, "symmetry": "A1 (∥ c)", "relative_intensity": 17, "raman_active": true, "kinetic_energy": "Sr 51%, S 27%, Zn 19%"}, {"frequency_cm-1": 174, "symmetry": "E (⊥ c)", "relative_intensity": 32, "raman_active": true, "kinetic_energy": "Zn 51%, Se 48%", "motion": "stretches Zn–Se"}, {"frequency_cm-1": 203, "symmetry": "E (⊥ c)", "relative_intensity": 66, "raman_active": true, "kinetic_energy": "S 76%, Zn 22%", "motion": "stretches Zn–S"}, {"frequency_cm-1": 208, "symmetry": "A1 (∥ c)", "relative_intensity": 0, "raman_active": true, "kinetic_energy": "Zn 56%, Se 24%", "motion": "shifts ZnO groups"}, {"frequency_cm-1": 249, "symmetry": "A1 (∥ c)", "relative_intensity": 5, "raman_active": true, "kinetic_energy": "S 61%, Zn 29%"}, {"frequency_cm-1": 338, "symmetry": "E (⊥ c)", "relative_intensity": 100, "raman_active": true, "kinetic_energy": "O 88%", "motion": "turns ZnO groups"}, {"frequency_cm-1": 340, "symmetry": "E (⊥ c)", "relative_intensity": 27, "raman_active": true, "kinetic_energy": "O 88%", "motion": "turns ZnO groups"}, {"frequency_cm-1": 543, "symmetry": "A1 (∥ c)", "relative_intensity": 91, "raman_active": true, "kinetic_energy": "O 87%", "motion": "stretches Zn–O"}, {"frequency_cm-1": 610, "symmetry": "A1 (∥ c)", "relative_intensity": 0, "raman_active": true, "kinetic_energy": "O 87%", "motion": "stretches Zn–O"}]}, "ground_state": {"method": "r²SCAN", "program": "dft", "energy_above_hull_meV_per_atom": 3, "magnetic_order": "none"}, "notes_on_the_results": {"notes": ["The second strongest line, at 543 cm⁻¹, is 91% as strong as the strongest, so a small error could make them change places.", "The Born charges, as means over directions and each element's atoms, are 2.49 for Sr, 2.01 for Zn, −2.36 for O, −2.09 for Se and −2.19 for S. A line's dipole needn't follow from the mean Born charges, since their principal values run from −2.39 to −1.47 for Se and from −2.47 to −1.63 for S."]}, "run_times": {"this_property": ["r²SCAN DFPT Γ-point phonons, permittivity and Born charges with their ground state (8 atoms, 144 k-points, further k-points of its own for the field's response): 40 s on 16 vCPUs (AMD EPYC)."]}}